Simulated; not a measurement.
{"formula": "BaVO3", "space_group": "Pm-3m", "property": "phonon-limited electrical resistivity", "method": {"name": "An attempt at harmonic phonons and their coupling to each spin's electrons by linear response in PBEsol, without spin–orbit coupling, and then at the Boltzmann equation with the spins held as they came out, whose result our own script scales to the converged plasma energies", "program": "dft"}, "notes": ["Magnons and disorder of the spins are left out. They add to the resistivity and mix the two spins' currents, the more so the nearer the ordering temperature is, which isn't calculated here.", "These numbers are for spins that are held in order, which can itself make directions differ. If the real crystal orders only below 300 K, or not at all, then at 300 K its current isn't polarised, and any disordered moments may scatter more than the phonons do.", "It's in PBEsol since the DFT code's linear response in r²SCAN doesn't take magnets.", "The remaining notes are on the crystal's structure and ground state.", "A real form can lie above another if it is made at high pressure or temperature. DFT can also misrank two forms, as r²SCAN puts rutile above anatase, and hcp Co above bcc.", "Without a U, r²SCAN can turn an insulating oxide or halide with moments into a metal.", "r²SCAN can give a metal moments that are too large, or that the real one lacks, and can choose the wrong order."], "caution": "Some of these results are doubtful; see the notes after them.", "values": {"resistivity_300K_microohm_cm": null}, "structure": {"cell": {"a": 3.935}, "sites": [["Ba", "1a", 0, 0, 0], ["V", "1b", 0.5, 0.5, 0.5], ["O", "3c", 0, 0.5, 0.5]], "relaxed_in": "r²SCAN", "starting_structure": "a calculated one from the Materials Project"}, "ground_state": {"method": "r²SCAN", "program": "dft", "energy_above_hull_meV_per_atom": 78, "magnetic_order": "ferromagnetic"}, "notes_on_the_results": {"notes": ["No value is given. PBEsol loses or turns 83% of its moments, so the response would be of another state than the ground state's. Either state may be the real one.", "Its moments change by 100% with the smearing and k-points of the linear response, so they are too fragile for it. The run's numbers follow all the same. They may be far off.", "The DFT code relaxed the crystal again in PBEsol, starting from the ground state's magnetic order, where its volume is 3.0% smaller. The moments within its atoms' spheres are 84% below the ground state's, and its net moment is 0.20 μB per formula unit, against the ground state's 1.00. Linear response gave its harmonic phonons and their coupling to each spin's electrons, on a mesh that stands for a supercell 12 Å wide.", "With the spins held as they came out, the Boltzmann equation gives a perfect crystal 15.7 μΩ cm from phonons at 300 K. The mean free path, weighted by the current, is 9.21 nm.", "Carriers, in PBEsol: those of each spin have a plasma energy of 2.91 eV and 0.17 states per eV per atom, with λ = 0.22 and λ_tr = 0.28. λ_tr counts each collision by how much it turns the current.", "The two spins conduct alike along every direction, so the current isn't polarised.", "By Drude's formula, the resistivity is scaled from the plasma energies on the Fermi surface's mesh to the converged ones. On half as many points along each axis of that mesh, it differs by 2%. For any spin that carries much of the current, the full mesh's density of states is within 3% of the converged one. The phonons' own mesh wasn't refined. The phonons were calculated directly at none of the wavevectors that would double the primitive cell, so an instability there could be missed.", "The remaining notes are on the crystal's structure and ground state.", "Another structure of this formula, one built by analogy with a form of BaMnO₃, in space group R-3m, lies 20 meV per atom below the crystal.", "The V ions lie on a symmetry axis and, by a rough count from the net moment, may have their d level partly filled, and no run started from a Jahn–Teller distortion that alternates from ion to ion. So r²SCAN could have missed a gap that needs such a distortion, or an order of the orbitals or charges."], "on_the_method": {"known_error": "It leaves out magnons and disorder of the spins, and in our tests it gave 0.24 to 0.79 times the measured resistivities of seven magnets that are ordered at 300 K, and Fe's current a polarisation of 21%, against 77% measured in a film (arXiv:2412.20531). Those runs had passed the checks that this one failed."}}, "run_times": {"this_property": ["PBEsol single point, 2 runs (5 atoms, spin-polarised): 6 s (128 k-points) and 9 s (1,458 k-points) on 4 vCPUs (AMD EPYC).", "PBEsol relaxation (5 atoms, 686 k-points, spin-polarised, 5 steps): 9 s on 4 vCPUs (AMD EPYC).", "PBEsol DFPT electron–phonon coupling with its ground state and Boltzmann resistivity (5 atoms, 9×9×9 k-mesh, 3×3×3 q-mesh, 26×26×26 fine k- and q-mesh, spin-polarised): 12 min on 16 vCPUs (AMD EPYC).", "Together these used 3.1 vCPU-hours."]}}